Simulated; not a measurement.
{"reaction": "BiMe3 + H2O → BiMe2(OH) + CH4", "what": "Exchange of Me in trimethylbismuth with H2O, in the gas", "ligands": {"Me": "methyl", "OH": "hydroxo"}, "about": "Each species is calculated as one uncharged molecule in vacuum, in its lowest form found, whatever its form in a real solid, liquid or vapour. Molecules are chosen to fill series, and some have never been made.", "series": ["Exchange of Me in MMe3 with H2O, in the gas", "Exchange of X in BiX3 with H2O, in the gas", "Exchange of Me in BiMe3 with a co-reactant, in the gas"], "method": {"program": "The DFT code, in Gaussian basis sets, with all electrons and scalar relativity (X2C).", "structures": "Shapes, conformers and spins were searched with the learned potential OrbMol-v2. The lowest few of each spin were then relaxed in PBE0-D3(BJ), which also gave the harmonic vibrations. That used x2c-TZVPPall on C and H, and the energies' basis on other atoms.", "energies": "Single points on those structures, each with a search for lower electronic states, in x2c-TZVPPall (quadruple zeta from K on) with added diffuse functions, and with no counterpoise correction. Open shells are unrestricted, and so is a singlet where that lowers it. Each species has the spin that is lowest in ωB97M-V, which is the main method. ωB97M(2) is a double hybrid.", "CCSD(T)": "On restricted Hartree–Fock orbitals, in x2c-TZVPPall, plus MP2's change on going to x2c-QZVPPall with added diffuse functions. Hf to Hg instead have cc-pwCVTZ-PP and cc-pwCVQZ-PP, with core potentials. The valence is correlated, with any shells just under it, and the rest is frozen. It isn't extrapolated to a complete basis.", "thermal_terms": "An ideal gas at 1 bar, of rigid rotors with PBE0-D3(BJ)'s unscaled harmonic vibrations. The entropy of modes under about 100 cm⁻¹ is damped by Grimme's formula. Only one conformer counts, so entropies and free energies of floppy molecules are rough. All the methods share these terms, and the spin–orbit shift.", "charges_and_bond_orders": "Intrinsic charges and spin populations come from the DFT code's own form of intrinsic atomic orbitals, and bond orders are Wiberg–Mayer indices in similar orbitals.", "spin_orbit_coupling": "Its shift is that of self-consistent two-component PBE0, in a triple-zeta basis with spin–orbit core potentials on heavy atoms. A light degenerate radical has its first-order lowering instead, and a free F, Cl or Br atom has its hydride's shift plus that lowering (an atom's from the DFT code's built-in PBE atom)."}, "check_against_measurements": "This reaction counts as unchecked, as the check had too few cases like it. On 30 measured exchange enthalpies (nearly all the mean, per ligand, of replacing all of a centre's halides, methyls or hydrides with HF or water), ωB97M-V is off by a mean of 5 kJ/mol (11%), and passes the marks that were set beforehand.", "check_of_the_search": "Of 139 random reactions that were searched again, with 2.5 times the effort and other random starts, 0 of 263 species and 2 of 32 saddles came out over 4 kJ/mol lower. The largest fall in a barrier was 41 kJ/mol (13%). The reaction enthalpies moved by a mean of 0.1 kJ/mol (0.04%). That leaves out 1 whose repeat hadn't ended.", "products_less_reactants": {"enthalpy_at_298_K_kJ_per_mol": {"ωB97M-V": -36.8, "PBE0-D3(BJ)": -32.1, "r²SCAN-D4": -44.7, "ωB97M(2)": -38.5, "CCSD(T)": -32.6}, "agreement": "The 5 values agree on its sign. They span 13 kJ/mol, or 34% of ωB97M-V's.", "its_parts_kJ_per_mol": {"ωB97M-V electronic energy": -37.8, "spin–orbit shift": 1.3, "PBE0-D3(BJ) zero-point energy": 0.3, "heating to 298 K": -0.6}, "PBE0-D3(BJ)_entropy_at_298_K_J_per_mol_K": 2, "ωB97M-V_Gibbs_energy_at_1_bar_kJ_per_mol": {"298 K": -37, "500 K": -38, "700 K": -37}, "D3(BJ)_dispersion's_part_of_PBE0's_value_kJ_per_mol": 3.4}, "barrier": {"path": "One step, in the reactant's spin, in which one molecule of the co-reactant binds to the centre, and passes a hydrogen to the leaving ligand's donor atom. No other mechanism was searched, and one may be faster. Any complex of the two reactants isn't calculated here. Where a Lewis acid meets a base such as NH3 or H2O, the barrier from their complex can be higher by 100 kJ/mol or more.", "search": "It's the lowest found in 16 tries with the learned potential OrbMol-v2, refined in PBE0-D3(BJ). Only the potential's own saddle, which lies close by, was followed downhill to both sides.", "check_against_measurements": "This kind of step is unchecked, as the check had no such case. A check on 9 measured activation energies (of β-hydride elimination from alkyls of B, Al and Ga, and of the decay of SiH4, Si2H6 and GeH4) missed its marks, as only 5 gave a saddle in PBE0. With ωB97M-V added for such saddles, 9 of the same cases give one, and ωB97M-V is off by a mean of 10 kJ/mol (6.3%), and most on Si2H6, whose saddle lies under its products. Its changes between like molecules are 83% off, and too few are clear for a verdict.", "from_the_separate_reactants_to_the_saddle_without_tunnelling": {"enthalpy_at_298_K_kJ_per_mol": {"ωB97M-V": 152.7, "PBE0-D3(BJ)": 143.6, "r²SCAN-D4": 130.9, "ωB97M(2)": 158.2, "CCSD(T)": 162.6}, "agreement": "The 5 values agree on its sign. They span 32 kJ/mol, or 21% of ωB97M-V's.", "its_parts_kJ_per_mol": {"ωB97M-V electronic energy": 164.3, "spin–orbit shift": -0.5, "PBE0-D3(BJ) zero-point energy": -6.1, "heating to 298 K": -5.0}, "PBE0-D3(BJ)_entropy_at_298_K_J_per_mol_K": -141, "ωB97M-V_Gibbs_energy_at_1_bar_kJ_per_mol": {"298 K": 195, "500 K": 223, "700 K": 251}, "D3(BJ)_dispersion's_part_of_PBE0's_value_kJ_per_mol": -7.2}, "saddle_in_PBE0-D3(BJ)": {"imaginary_wavenumber_cm⁻¹": 1155, "breaking": [{"bond": "O–H", "length_Å": 1.139, "order": 0.47}, {"bond": "Bi–C", "length_Å": 2.716, "order": 0.37}], "forming": [{"bond": "C–H", "length_Å": 1.49, "order": 0.35}, {"bond": "Bi–O", "length_Å": 2.352, "order": 0.36}], "moving_hydrogen's_intrinsic_charge_e": 0.31, "centre's_intrinsic_charge_e": 0.98, "atoms_Å": "Bi 0.000 0.000 0.000; C -0.243 -0.902 2.043; H 0.723 -0.896 2.547; H -0.580 -1.932 1.920; H -0.965 -0.331 2.623; C 0.272 2.187 1.586; H -0.819 2.195 1.540; H 0.590 3.224 1.430; H 0.568 1.874 2.590; C 1.439 -1.677 -0.521; H 2.180 -1.803 0.269; H 0.860 -2.599 -0.608; H 1.936 -1.467 -1.466; O 1.990 1.246 -0.144; H 1.348 1.735 0.660; H 2.770 0.824 0.228"}}, "rates": {"method": "Transition-state theory for this one path, with no tunnelling or recrossing, for a free precursor molecule in 100 Pa of the co-reactant. It's capped where the step or its reverse would outrun the collisions of hard spheres 5 Å across. Where the two bind by over about 90 kJ/mol, most of the precursor can be held as their complex, and reacts more slowly than this. It's the forward rate alone, in the high-pressure limit, so a small molecule at a reactor's pressure can be far slower, and a surface far faster. The rates aren't checked against measurements, and an error of 10 kJ/mol changes one 8-fold at 300 °C. The methods share their entropies, whose error can be tenfold too, and isn't in the spread.", "200 °C": {"log10_of_the_rate_per_s": {"ωB97M-V": -14.2, "PBE0-D3(BJ)": -13.2, "r²SCAN-D4": -11.8, "ωB97M(2)": -14.8, "CCSD(T)": -15.3}, "spread_across_methods_in_powers_of_ten": 3.5, "in_ωB97M-V": {"set_by": "the saddle", "ΔH_kJ_per_mol": 153, "log10_of_the_prefactor_of_exp(−ΔH/RT)_per_s": 2.7}}, "300 °C": {"log10_of_the_rate_per_s": {"ωB97M-V": -11.2, "PBE0-D3(BJ)": -10.4, "r²SCAN-D4": -9.2, "ωB97M(2)": -11.7, "CCSD(T)": -12.1}, "spread_across_methods_in_powers_of_ten": 2.9, "in_ωB97M-V": {"set_by": "the saddle", "ΔH_kJ_per_mol": 154, "log10_of_the_prefactor_of_exp(−ΔH/RT)_per_s": 2.9}}, "400 °C": {"log10_of_the_rate_per_s": {"ωB97M-V": -9.0, "PBE0-D3(BJ)": -8.3, "r²SCAN-D4": -7.3, "ωB97M(2)": -9.4, "CCSD(T)": -9.8}, "spread_across_methods_in_powers_of_ten": 2.5, "in_ωB97M-V": {"set_by": "the saddle", "ΔH_kJ_per_mol": 155, "log10_of_the_prefactor_of_exp(−ΔH/RT)_per_s": 3.0}}}, "species": [{"species": "BiMe3", "name": "trimethylbismuth", "formula": "C3H9Bi", "spin": "singlet", "starts_relaxed": {"by the learned potential": 16, "by DFT, until clearly higher": 1}, "in_PBE0-D3(BJ)": {"bonds_to_the_centre": [{"ligand": "Me", "count": 3, "distances_Å": {"Bi–C": 2.25}, "bond_order": 0.95, "relaxed_force_constant_N_per_m": 184, "ligand's_intrinsic_charge_e": -0.24}], "angles_degrees": {"C–Bi–C": [93]}, "centre's_charge_e": {"intrinsic": 0.73, "Bader": 0.95}, "dipole_moment_D": 0.17, "highest_filled_level_eV": -6.57, "orbital_gap_eV": 6.4, "zero_point_energy_kJ_per_mol": 281.8, "entropy_at_298_K_J_per_mol_K": 369, "strongest_harmonic_infrared_bands_[cm⁻¹,km/mol]": [[480, 63], [793, 44], [1452, 20], [3060, 51], [3165, 46]], "atoms_Å": "Bi 0.000 0.000 0.000; C -1.318 -0.946 1.559; H -0.726 -1.134 2.454; H -1.716 -1.884 1.177; H -2.142 -0.273 1.796; C 0.894 1.454 1.467; H 0.165 2.229 1.701; H 1.780 1.912 1.029; H 1.167 0.918 2.375; C 1.645 -1.505 0.310; H 1.820 -1.622 1.378; H 1.349 -2.460 -0.122; H 2.554 -1.155 -0.178"}}, {"species": "H2O", "name": "water", "formula": "H2O", "smiles": "O", "spin": "singlet"}, {"species": "BiMe2(OH)", "name": "hydroxodimethylbismuth", "formula": "C2H7BiO", "spin": "singlet", "starts_relaxed": {"by the learned potential": 24, "by DFT, until clearly higher": 2}, "in_PBE0-D3(BJ)": {"bonds_to_the_centre": [{"ligand": "Me", "count": 2, "distances_Å": {"Bi–C": 2.237}, "bond_order": 0.94, "relaxed_force_constant_N_per_m": 178, "ligand's_intrinsic_charge_e": -0.24}, {"ligand": "OH", "count": 1, "distances_Å": {"Bi–O": 2.086}, "bond_order": 0.75, "relaxed_force_constant_N_per_m": 260, "ligand's_intrinsic_charge_e": -0.5}], "angles_degrees": {"C–Bi–C": [92], "C–Bi–O": [92]}, "centre's_charge_e": {"intrinsic": 0.98, "Bader": 1.22}, "dipole_moment_D": 2.22, "highest_filled_level_eV": -6.88, "orbital_gap_eV": 6.05, "zero_point_energy_kJ_per_mol": 221.3, "entropy_at_298_K_J_per_mol_K": 374, "strongest_harmonic_infrared_bands_[cm⁻¹,km/mol]": [[487, 57], [540, 76], [880, 69], [3060, 22], [3904, 64]], "atoms_Å": "Bi 0.000 0.000 0.000; C 0.663 -0.413 2.096; H 0.733 0.546 2.606; H -0.066 -1.052 2.596; H 1.636 -0.901 2.086; C -1.773 1.166 0.703; H -1.384 1.997 1.290; H -2.338 1.543 -0.147; H -2.410 0.535 1.322; O 1.165 1.727 -0.115; H 1.700 1.714 -0.910"}}, {"species": "CH4", "name": "methane", "formula": "CH4", "smiles": "C", "spin": "singlet"}], "run_times": ["search over shapes, conformers and spins, with the learned potential OrbMol-v2, 4 runs (3 to 13 atoms): 13 to 47 s each on 4 vCPUs (AMD EPYC).", "PBE0-D3(BJ) relaxations and vibrations, in the DFT code (13 atoms): 54 s on 8 vCPUs (AMD EPYC).", "single points in four functionals, with PBE0's charges and bond orders, in the DFT code, 2 runs (13 to 16 atoms): 56 to 119 s each on 8 vCPUs (AMD EPYC).", "PBE0-D3(BJ) relaxations and vibrations, in the DFT code, 3 runs (3 to 11 atoms): 7 to 206 s each on 4 vCPUs (AMD EPYC).", "single points in four functionals, with PBE0's charges and bond orders, in the DFT code, 3 runs (3 to 11 atoms): 13 to 92 s each on 4 vCPUs (AMD EPYC).", "PBE0 single points without and with spin–orbit coupling, in the DFT code, 5 runs (3 to 16 atoms): 3 to 18 s each on 4 vCPUs (AMD EPYC).", "CCSD(T) in a triple-zeta basis, and MP2 in a quadruple-zeta one, in the DFT code, 3 runs (11 to 16 atoms): 28 to 104 s each on 16 vCPUs (AMD EPYC).", "CCSD(T) in a triple-zeta basis, and MP2 in a quadruple-zeta one, in the DFT code, 2 runs (3 to 5 atoms): 3 to 5 s each on 4 vCPUs (AMD EPYC).", "search for the saddle point, with the learned potential OrbMol-v2 (16 atoms): 303 s on 4 vCPUs (AMD EPYC).", "PBE0-D3(BJ) saddle search and vibrations, in the DFT code (16 atoms): 186 s on 8 vCPUs (AMD EPYC)."]}